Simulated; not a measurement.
{"formula": "GdVO3", "space_group": "P-1", "property": "electric field gradients and quadrupole couplings", "method": {"name": "r²SCAN+U (U = 1 eV on V)", "program": "dft", "known_error": "In our tests on 74 crystals, none a known magnet or with a U, 83 quadrupole couplings lay typically 10% from the measured ones, but small ones can be far off, and in four salts with nearly degenerate d orbitals Fe's Mössbauer splittings were mostly 1.6 to 3 times too large."}, "notes": ["The gradients are for atoms at rest. Vzz is the tensor's principal value of largest size. A coupling is the size of eQVzz/h, for the isotope's tabulated quadrupole moment Q (Stone, IAEA, INDC(NDS)-0833, 2021). A site's number counts its element's sites in the structure's order.", "Spin–orbit coupling is left out, which can move the gradients at and beside Gd. In our tests it moved some heavy elements' by next to nothing, and Bi's in Bi₂Se₃ by over half.", "The gradient at Gd is less sure than the known error says: in our tests on three metals, Gd's was 0.4 to 1.6 times the measured one.", "The gradients are those of the magnetic state, whose order, uneven filling of the orbitals or slight distortion can give a site a gradient or an asymmetry that the structure's symmetry forbids. Where it makes a site's atoms differ, the largest is given. An NQR line leaves out the hyperfine field of that order, which would split it.", "The remaining notes are on the crystal's structure and ground state.", "In our tests on oxides, the gap in r²SCAN with a U missed measured ones by 0.5 eV on average, and was about as often too wide as too narrow.", "r²SCAN+U can choose the wrong magnetic order, or give one to a crystal that really has none.", "With a U, an order of the d orbitals can distort a crystal far more than it really does."], "caution": "The crystal's structure or ground state is in some doubt; see the notes after the results.", "values": {"sites": {"Gd": {"Vzz_1e21_V_per_m2": 12.6, "asymmetry": 0.15, "isotope": "155Gd", "quadrupole_coupling_size_MHz": 386, "highest_NQR_line_MHz": 194}, "V": {"Vzz_1e21_V_per_m2": -6.81, "asymmetry": 0.21, "Vzz_axis": "towards a neighbouring O", "isotope": "51V", "quadrupole_coupling_size_MHz": 8.56, "highest_NQR_line_MHz": 1.83}, "O1": {"Vzz_1e21_V_per_m2": 1.67, "asymmetry": 0.64, "isotope": "17O", "quadrupole_coupling_size_MHz": 1.03, "highest_NQR_line_MHz": 0.29}, "O2": {"Vzz_1e21_V_per_m2": 1.6, "asymmetry": 0.73, "isotope": "17O", "quadrupole_coupling_size_MHz": 0.993, "highest_NQR_line_MHz": 0.275}, "O3": {"Vzz_1e21_V_per_m2": -2.84, "asymmetry": 0.31, "isotope": "17O", "quadrupole_coupling_size_MHz": 1.76, "highest_NQR_line_MHz": 0.518}}}, "structure": {"cell": {"a": 5.391, "b": 5.445, "c": 5.753, "alpha": 117.46, "beta": 90.48, "gamma": 118.72}, "sites": [["Gd", "2i", 0.135, 0.2639, 0.3966], ["V", "2i", 0.338, 0.6882, 0.0302], ["O", "2i", 0.0626, 0.7679, 0.2317], ["O", "2i", 0.2886, 0.814, 0.768], ["O", "2i", 0.466, 0.5248, 0.2322]], "relaxed_in": "r²SCAN+U (U = 1 eV on V)", "starting_structure": "a calculated one from the Open Quantum Materials Database"}, "ground_state": {"method": "r²SCAN+U", "program": "dft", "energy_above_hull_meV_per_atom": 163, "magnetic_order": "ferrimagnetic", "kind_of_order_is_decided_in_this_method": false}, "notes_on_the_results": {"notes": ["By Löwdin's projections, V's d orbitals hold 3.26 electrons, and dxy + dx²−y² − (dxz + dyz)/2 − dz² is −0.66, with z along the axis of Vzz. These counts move charge from anions to cations, so they compare only between sites with like neighbours, and to about 0.03 electron. A positive imbalance makes Vzz more positive, but uneven p orbitals, which aren't counted, often outweigh it.", "The remaining notes are on the crystal's structure and ground state.", "The crystal's relaxation began in space group R-3 with 10 atoms in the primitive cell, and didn't keep that symmetry.", "The crystal lies 163 meV per atom above another structure of this formula, one from the Materials Project in space group Pnma.", "The magnetic order is undecided, since the lowest states are too close to rank with confidence.", "The gap depends on the order: in r²SCAN+U and on the same k-points, another state, with opposed spins and no net moment, has a gap that is 0.20 eV wider.", "The electrons with a U may settle in several states, and this is the lowest that a search found in this cell."]}, "run_times": {"this_property": ["r²SCAN+U single point with electric field gradients (20 atoms, 150 k-points, spin-polarised): 44 s on 16 vCPUs (AMD EPYC).", "r²SCAN+U single point (20 atoms, 150 k-points, spin-polarised): 73 s on 16 vCPUs (AMD EPYC).", "Together these used 31 vCPU-minutes."]}}